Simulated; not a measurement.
{"formula": "Sc5Ir4Ag", "space_group": "P4/mmm", "property": "electric field gradients and quadrupole couplings", "method": {"name": "r²SCAN", "program": "dft", "known_error": "These runs use's own PAW data, which differ from the ground state's."}, "notes": ["The gradients are for atoms at rest. Vzz is the tensor's principal value of largest size. A coupling is the size of eQVzz/h, for the isotope's tabulated quadrupole moment Q (Stone, IAEA, INDC(NDS)-0833, 2021). A site's number counts its element's sites in the structure's order.", "Spin–orbit coupling is left out, which can move the gradients at and beside Ir. In our tests it moved some heavy elements' by next to nothing, and Bi's in Bi₂Se₃ by over half."], "caution": "Some of these results are doubtful; see the notes after them.", "structure": {"cell": {"a": 3.179, "c": 17.065}, "sites": [["Sc", "1a", 0, 0, 0], ["Sc", "2g", 0, 0, 0.1916], ["Sc", "2g", 0, 0, 0.3843], ["Ir", "2h", 0.5, 0.5, 0.0963], ["Ir", "2h", 0.5, 0.5, 0.2906], ["Ag", "1d", 0.5, 0.5, 0.5]], "relaxed_in": "r²SCAN", "starting_structure": "a calculated one from the Open Quantum Materials Database"}, "values": {"sites": {"Sc1": {"Vzz_1e21_V_per_m2": -0.52, "asymmetry": 0.0, "isotope": "45Sc", "quadrupole_coupling_size_MHz": 2.75, "highest_NQR_line_MHz": 0.589}, "Sc2": {"Vzz_1e21_V_per_m2": -0.55, "asymmetry": 0.0, "isotope": "45Sc", "quadrupole_coupling_size_MHz": 2.9, "highest_NQR_line_MHz": 0.622}, "Sc3": {"Vzz_1e21_V_per_m2": -0.4, "asymmetry": 0.0, "isotope": "45Sc", "quadrupole_coupling_size_MHz": 2.13, "highest_NQR_line_MHz": 0.457}, "Ir1": {"Vzz_1e21_V_per_m2": 4.23, "asymmetry": 0.0, "Vzz_axis": "along c", "isotope": "191Ir", "quadrupole_coupling_size_MHz": 83.4, "highest_NQR_line_MHz": 41.7}, "Ir2": {"Vzz_1e21_V_per_m2": 2.02, "asymmetry": 0.0, "Vzz_axis": "along c", "isotope": "191Ir", "quadrupole_coupling_size_MHz": 39.9, "highest_NQR_line_MHz": 19.9}, "Ag": {"Vzz_1e21_V_per_m2": 3.8, "asymmetry": 0.0}}}, "ground_state": {"method": "r²SCAN", "program": "dft", "energy_above_hull_meV_per_atom": 0, "magnetic_order": "none"}, "notes_on_the_results": {"notes": ["At Ir1, a coarser mesh of k-points changes the gradient by 8%.", "At Ir2, a coarser mesh of k-points changes the gradient by 9%.", "By Löwdin's projections in the DFT code, Ir1's d orbitals hold 8.12 electrons, and dxy + dx²−y² − (dxz + dyz)/2 − dz² is −0.04, with z along the axis of Vzz; Ir2's d orbitals hold 8.11 electrons, and dxy + dx²−y² − (dxz + dyz)/2 − dz² is −0.06, with z along the axis of Vzz. These counts move charge from anions to cations, so they compare only between sites with like neighbours, and to about 0.03 electron. A positive imbalance makes Vzz more positive, but uneven p orbitals, which aren't counted, often outweigh it.", "The gradient at Ir1 and Ir2 is less sure than the known error says.", "At Sc1, Sc2, Sc3 and Ag, a coarser mesh of k-points may change the gradient by up to a quarter, or by 0.04 × 10²¹ V/m² where it is small."]}, "run_times": {"this_property": ["r²SCAN single point with electric field gradients (10 atoms, 2,352 k-points): 69 s on 4 vCPUs (Intel Xeon).", "r²SCAN single point with electric field gradients on a coarser k-mesh as a check (10 atoms, 1,176 k-points): 60 s on 4 vCPUs (Intel Xeon).", "r²SCAN single point (10 atoms, 484 k-points): 22 s on 4 vCPUs (AMD EPYC).", "Together these used 10 vCPU-minutes."]}}